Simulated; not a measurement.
{"formula": "Li2SrCaSb2", "space_group": "P-3m1", "property": "relaxed structure and formation energy", "method": {"name": "r²SCAN+rVV10", "program": "dft"}, "notes": ["A learned potential took the relaxation's first steps, and DFT finished it. No distortion of lower symmetry was looked for, except any that an order of spins or orbitals brings, so the crystal may be unstable against one.", "The values with spin–orbit coupling rest on a further run, with no atom moved. All the others leave it out.", "The hull is built from a list of measured and predicted phases of these elements, in the same method. Most of those were relaxed by a learned potential and then loosely by DFT, which in a few left the potential's cell as it was.", "The formation energy is relative to bcc Li, fcc Sr (ferromagnetic in r²SCAN+rVV10, unlike the real metal; the moments lower that metal by about 8 meV per Sr atom), fcc Ca and rhombohedral Sb.", "Our list of phases has no other structure of this formula, so none was compared.", "Without spin–orbit coupling, a narrow gap in r²SCAN+rVV10 of a compound of Sb, Te, Hg or Tl can be too wide as well as too narrow.", "With spin–orbit coupling a gap in r²SCAN+rVV10 is usually too narrow, so it needn't be nearer the real one than the gap without."], "values": {"formation_energy_eV_per_atom": -1.114, "energy_above_hull_meV_per_atom": 12, "cohesive_energy_eV_per_atom": 3.28, "band_gap_eV": 0.79, "gap_is_direct": false, "least_direct_gap_eV": 1.36, "density_g_per_cm3": 4.11, "volume_Å3_per_atom": 25.91, "magnetic_order": "none", "formation_energy_with_spin_orbit_eV_per_atom": -1.113, "band_gap_with_spin_orbit_eV": 0.66, "least_direct_gap_with_spin_orbit_eV": 1.23, "dimensions_of_bonding": 3, "is_polar": false, "nearest_neighbours_Å": {"Li–Sb": 2.76, "Li–Ca": 3.15, "Sr–Sb": 3.47}, "neighbours": {"Li": "4 Sb (3 at 2.76 and 1 at 3.42 Å), 3 Ca at 3.15 Å and 3 Sr at 3.66 Å", "Sr": "6 Sb at 3.47 Å, 6 Li at 3.66 Å and 2 Ca at 3.99 Å", "Ca": "6 Li at 3.15 Å, 6 Sb at 3.31 Å and 2 Sr at 3.99 Å", "Sb": "4 Li (3 at 2.76 and 1 at 3.42 Å), 3 Ca at 3.31 Å and 3 Sr at 3.47 Å"}, "lowest_mixture_of_other_formulas": [{"formula": "LiCaSb", "space_group": "Pnma", "share_of_atoms": 0.5, "formation_energy_eV_per_atom": -1.112, "structure_is_from": "the Materials Project"}, {"formula": "LiSrSb", "space_group": "Pnma", "share_of_atoms": 0.5, "formation_energy_eV_per_atom": -1.14, "structure_is_from": "the Materials Project"}], "energy_above_that_mixture_meV_per_atom": 12}, "structure": {"cell": {"a": 4.745, "c": 7.973}, "sites": [["Li", "2d", "1/3", "2/3", 0.3038], ["Sr", "1a", 0, 0, 0], ["Ca", "1b", 0, 0, 0.5], ["Sb", "2d", "1/3", "2/3", 0.7334]], "relaxed_in": "r²SCAN+rVV10", "before_relaxation": {"source": "a calculated one from the Alexandria database", "space_group": "P-3m1", "cell": {"a": 4.788, "c": 8.003}, "sites": [["Li", "2d", "1/3", "2/3", 0.3064], ["Sr", "1a", 0, 0, 0], ["Ca", "1b", 0, 0, 0.5], ["Sb", "2d", "1/3", "2/3", 0.7329]]}}, "notes_on_the_results": {"notes": ["No moments survive from a start with parallel spins.", "The band gap is indirect, from Γ to M. The least direct gap lies at Γ."], "on_the_method": {"known_error": "On compounds with a large volume per atom in our tests, it missed measured formation enthalpies by 0.06 eV per atom and volumes by 1.7% on average. Its competing phases and elements may have used any of our builds. Put on one zero, their energies agreed within 0.13 meV per atom in nine of ten, but about one magnetic run in fifty ended in another state."}}, "run_times": {"relaxation_and_ground_state": ["The learned potential PET-MAD, first guess at the structure, which DFT may not use (6 atoms): 21 s on 4 vCPUs (Intel Xeon).", "r²SCAN+rVV10 single point, 3 runs (6 atoms): from 5 s (108 k-points) to 9 s (75 k-points, spin-polarised) on 4 vCPUs (Intel Xeon), summing to 22 s.", "r²SCAN+rVV10 relaxation (6 atoms, 144 k-points, 6 steps): 15 s on 4 vCPUs (Intel Xeon).", "r²SCAN+rVV10 single point with band energies, 2 runs (6 atoms, 196 k-points): 10 s (bands at 26 k-points) and 13 s (bands at 125 k-points) on 4 vCPUs (Intel Xeon).", "r²SCAN+rVV10+SOC single point with band energies, 2 runs (6 atoms, 108 k-points): 7 s (bands at 10 k-points) and 21 s (with a search for the band edges over many further k-points) on 16 vCPUs (Intel Xeon).", "Together these used 13 vCPU-minutes."]}}